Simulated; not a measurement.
{"formula": "Ti2Ni", "space_group": "Fd-3m", "property": "plasma frequency and Fermi velocity", "method": {"name": "r²SCAN", "program": "The DFT code and BoltzTraP2 26.3.1", "known_error": "In our tests on 28 metals, its plasma frequencies missed the measured ones by 13% in the median and were mostly too high, most of all in the magnets Fe and FeSn, at 1.7 and 2.6 times the measured."}, "notes": ["BoltzTraP2 interpolated the bands from 72 irreducible k-points. The sums over the Fermi surface are at 300 K, without spin–orbit coupling. The plasma frequency is Drude's, unscreened. All electrons are taken to have one mean free path λ, which isn't calculated. Correlations that make electrons heavier are left out.", "These are the figures of the magnetic order that is given, and can change much with that order."], "caution": "The crystal's structure or ground state is in some doubt; see the notes after the results.", "structure": {"origin_choice": 2, "cell": {"a": 11.24}, "sites": [["Ti", "16c", 0, 0, 0], ["Ti", "48f", 0.4385, 0.125, 0.125], ["Ni", "32e", 0.2165, 0.2165, 0.2165]], "relaxed_in": "r²SCAN", "starting_structure": "a measured one from the Crystallography Open Database"}, "values": {"plasma_frequency_eV": 1.58, "rms_fermi_velocity_1e5_m_per_s": 1.18, "resistivity_times_mean_free_path_1e-16_ohm_m2": 26.2, "spin_polarisation_of_current_percent": -7}, "ground_state": {"method": "r²SCAN", "program": "dft", "energy_above_hull_meV_per_atom": 0, "magnetic_order": "ferromagnetic", "kind_of_order_is_decided_in_this_method": false}, "notes_on_the_results": {"notes": ["The mean plasma frequency is 1.08 eV for the majority spin and 1.16 eV for the minority spin, which add in squares. In these sums the two spins have 0.40 and 0.61 states per eV and atom, with root-mean-square velocities of 1.27 and 1.12 × 10⁵ m/s. With one relaxation time, the current's spin polarisation is 7%, in favour of the minority spin.", "The remaining notes are on the crystal's structure and ground state.", "The magnetic order is undecided, since the lowest states are too close to rank with confidence. DFT often gives a metal weak moments that the real one lacks, so this one's may not be real."]}, "run_times": {"this_property": ["r²SCAN single point with band energies, 7 runs (24 atoms, 7×7×7 k-mesh, spin-polarised): from 31 s (bands at 16 k-points) to 2.3 min (bands at 160 k-points) on 16 vCPUs, summing to 8.3 min.", "BoltzTraP2, band interpolation and Boltzmann transport, 3 runs (24 atoms): from 9 s (37 bands, 35 irreducible k-points) to 17 s (39 bands, 72 irreducible k-points) on 4 vCPUs (AMD EPYC), summing to 36 s.", "Together these used 2.3 vCPU-hours."]}}